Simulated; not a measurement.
{"film": "amorphous Ga₂O₃", "defect": "one H in an oxygen vacancy", "method": "Plane-wave PAW DFT in VASP 6.6.1, with the potentials In_d, Ga_d_GW, Zn, O and H, at 450 eV, in a periodic amorphous cell of about 72 metal atoms, made self-consistent at the one k-point (¼, ¼, ¼). Each run begins with a rough one in PBEsol, which in a charged cell gives a BRMIX warning, as it starts from neutral atoms. Every run is a single point at a structure that r²SCAN relaxed in our DFT code, in a cell that a learned potential had quenched. A defect's structure is a minimum from a search about one site. It needn't be the lowest there, nor its charge the stable one. The cell has one defect for about 100 O, and a uniform background cancels any charge. Its O are matched to the perfect film's by the least movement, which also names any vacant site, and a distance from the defect is from the nearest of that site and its H. r²SCAN and LAK are meta-GGAs, and HSE06 is a screened hybrid. A hyperfine coupling, as ESR or ENDOR sees it, is between the cell's one unpaired electron and a nucleus, with the atoms at rest, scalar relativity and no spin–orbit coupling. It has an isotropic (Fermi contact) part and a dipolar one, and its principal values include both. The core's polarisation is included for O, and left out for the metals. The nuclear g-factors are 5.586 for ¹H, −0.758 for ¹⁷O, 1.231 for ¹¹⁵In, 1.344 for ⁶⁹Ga and 0.350 for ⁶⁷Zn, from PySCF's table. An atom's spin is that within its own sphere, so the atoms' spins add up to less than one, and H's small sphere holds only about 37% of a neutral H atom's. The spread is the share of the atoms over which the spin lies, by the participation ratio of their spins' sizes. The pattern's standard deviation is that in field of all the ESR lines together, resolved splittings included, from the couplings of all the cell's In, Ga and H, taken as those isotopes, over all directions, at a g of 2 and in a much greater field. It isn't one line's width, and where one nucleus gives most of it, ESR may see separate lines. In, Ga and Zn count as bonded to O within 2.65, 2.35 and 2.5 Å, and to H within 2.45, 2.2 and 2.25, and H to O within 1.3.", "film's_making": "The film is modelled by 8 cubic, periodic and stoichiometric cells of 180 atoms, with no surface and no hydrogen of their own. A learned potential cooled each from a melt, at 10 K/ps from 1,900 to 700 K, at no pressure. r²SCAN relaxed the cells to zero pressure, though a cube keeps a shear stress of about 1 GPa, and aged them: it put a vacancy (neutral, and +2) or a proton at each O, or a hydride beside each metal atom, relaxed, undid that and relaxed again, and kept any form that was over 0.04 eV lower with no O–O or metal–metal bond. A wider search can still find lower ones. A sputtered or ALD film isn't made so, and its structure may differ.", "known_errors": "Such a form is almost never the stable one, and many sites have none. Of about 2,100, 99% lay over the mean of the two neighbouring charges in HSE06, and a neutral H atom by 1.7 to 3.2 eV. In eight small radicals in r²SCAN, each element's largest principal values were on average within 3% of those of PySCF with all electrons. In another, whose spin lies in a p orbital of O, r²SCAN's isotropic part there was 50% too large, and HSE06's 4%. At a Zn with spin in its d shell, the core's term that is left out can exceed the isotropic coupling. In six defects' cells in r²SCAN, four k-points moved the largest isotropic coupling by at most 3%, though in three the gap closed, so a larger cell, which wasn't tried, might not hold the electron so. LAK's and HSE06's values are at r²SCAN's structure, and would differ at their own. No second code has repeated a film.", "lab_check": "Against the largest principal values at ten nuclei, of interstitial Zn in ZnSe, H in CaF₂, muonium in MgO and the radicals ZnH, GaO and InO, HSE06's median miss was 5%, with eight within 30%, which passes our bars of 15% and three quarters. r²SCAN's was 5%, and LAK's 6%. But the only Ga and In among them, in GaO and InO, were 46 and 68% too small in HSE06, 30 and 44% in r²SCAN, and 10 and 12% in LAK. We found no measured coupling of a vacancy, or in a film.", "series": "Hyperfine couplings: single H atoms in oxygen vacancies in amorphous Ga₂O₃", "cell": {"name": "cell 8, site 129", "atoms_with_no_defect": "Ga72 O108", "side_Å": 12.96, "film's_density_g/cm³": 5.26}, "charge": "0", "hydrogen_is": "H on metal", "metals_about_the_vacant_site_in_the_perfect_film": "Ga3", "atoms_within_4_Å_of_the_defect_or_described_below,_by_their_numbers_in_this_cell,_xyz_in_Å": "the vacant site: -0.25 -0.41 0.07; H 179: 0.00 0.00 0.00; Ga 38: 0.94 1.09 -0.73; Ga 16: -0.30 -1.87 -1.06; Ga 32: -0.31 -1.43 1.72; O 104: -0.93 0.23 2.41; O 140: 1.05 -1.20 -2.17; O 151: -1.68 2.10 0.39; O 128: 2.62 0.41 -0.79; O 99: -2.05 -1.50 -1.74; O 73: 0.28 1.41 -2.46; O 112: 1.11 2.63 0.35; O 79: 0.59 -3.12 1.01; Ga 69: -2.46 1.03 1.74; O 160: -3.36 -0.06 0.62; O 134: 1.08 -1.22 2.96; Ga 43: -3.31 -0.27 -1.24; Ga 0: -0.42 3.11 1.27; O 126: -1.60 -2.71 2.22; Ga 3: 0.61 0.77 3.43; O 101: -0.58 -3.61 -1.78; Ga 51: 2.98 -1.17 -1.88; O 137: 2.31 1.22 2.73; Ga 46: 0.93 -0.09 -3.72; O 103: 3.11 -2.47 -0.55; Ga 9: -0.46 -4.13 2.20", "about_this_form": ["A wider search in r²SCAN has since found a lower form at this site and charge."], "electrons": "one more than O²⁻, OH⁻, H⁻ and H₂ need", "energy_over_the_mean_of_the_two_neighbouring_charges'_forms_in_HSE06_in_dft,_which_is_positive_if_this_form_is_never_the_stable_one_eV": 1.23, "spin's_spread": {"r²SCAN": 0.042, "LAK": 0.041, "HSE06": 0.039}, "atom_with_the_most_spin_in_its_sphere": {"r²SCAN": "Ga 16", "LAK": "Ga 16", "HSE06": "Ga 16"}, "nuclei,_which_are_any_H_and_the_atoms_with_the_most_spin_or_contact_density": [{"nucleus": "¹H of atom 179", "neighbours_(and_how_many_O_each_metal_has)": "Ga at 1.61 Å (3 O), Ga at 2.16 Å (3 O); nearest O at 2.60 and 2.69 Å", "spin_in_s,_p_and_d": {"r²SCAN": "0.028 0.005 0.000", "LAK": "0.023 0.006 0.000", "HSE06": "0.025 0.006 0.000"}, "isotropic_coupling_MHz": {"r²SCAN": 111, "LAK": 92, "HSE06": 97}, "principal_values_MHz": {"r²SCAN": [98, 100, 133], "LAK": [79, 81, 116], "HSE06": [85, 86, 121]}}, {"nucleus": "⁶⁹Ga of atom 16", "neighbours": "O at 1.87, 1.91 and 1.92 Å; H at 2.16 Å; nearest metal Ga at 2.81 Å", "from_the_defect_Å": 1.84, "in_the_perfect_film": "O at 1.87, 1.93, 1.93, 1.95 and 1.97 Å; nearest metal Ga at 2.86 Å", "moved_from_there_Å": 0.17, "spin_in_s,_p_and_d": {"r²SCAN": "0.119 0.084 0.003", "LAK": "0.122 0.086 0.002", "HSE06": "0.122 0.087 0.005"}, "isotropic_coupling_MHz": {"r²SCAN": 2356, "LAK": 2434, "HSE06": 2387}, "principal_values_MHz": {"r²SCAN": [2302, 2305, 2461], "LAK": [2375, 2378, 2549], "HSE06": [2331, 2334, 2497]}}, {"nucleus": "⁶⁹Ga of atom 38", "neighbours": "O at 1.81, 1.87 and 1.89 Å; H at 1.61 Å; nearest metal Ga at 3.16 Å", "from_the_defect_Å": 1.61, "in_the_perfect_film": "O at 1.82, 1.85, 1.87 and 1.89 Å; nearest metal Ga at 3.05 Å", "moved_from_there_Å": 0.24, "spin_in_s,_p_and_d": {"r²SCAN": "0.042 0.050 0.007", "LAK": "0.043 0.051 0.006", "HSE06": "0.042 0.050 0.007"}, "isotropic_coupling_MHz": {"r²SCAN": 813, "LAK": 808, "HSE06": 801}, "principal_values_MHz": {"r²SCAN": [780, 780, 880], "LAK": [774, 775, 875], "HSE06": [767, 768, 868]}}, {"nucleus": "⁶⁹Ga of atom 32", "neighbours": "O at 1.87, 1.88, 1.91 and 2.05 Å; nearest metal Ga at 2.75 Å", "from_the_defect_Å": 1.94, "in_the_perfect_film": "O at 1.85, 1.89, 1.92, 1.95 and 2.00 Å; nearest metal Ga at 2.86 Å", "moved_from_there_Å": 0.14, "spin_in_s,_p_and_d": {"r²SCAN": "0.044 0.045 0.009", "LAK": "0.043 0.044 0.009", "HSE06": "0.046 0.047 0.010"}, "isotropic_coupling_MHz": {"r²SCAN": 872, "LAK": 843, "HSE06": 880}, "principal_values_MHz": {"r²SCAN": [839, 842, 936], "LAK": [807, 810, 911], "HSE06": [846, 849, 946]}}, {"nucleus": "¹⁷O of atom 79", "neighbours_(and_how_many_O_each_metal_has)": "Ga at 1.84 Å (4 O), Ga at 1.88 Å (4 O), Ga at 2.04 Å (4 O)", "from_the_defect_Å": 2.99, "in_the_perfect_film": "Ga at 1.82 Å (4 O), Ga at 1.93 Å (5 O), Ga at 1.95 Å (5 O)", "moved_from_there_Å": 0.64, "spin_in_s,_p_and_d": {"r²SCAN": "0.015 0.070 0.000", "LAK": "0.015 0.074 0.000", "HSE06": "0.015 0.069 0.000"}, "isotropic_coupling_MHz": {"r²SCAN": -139, "LAK": -141, "HSE06": -139}, "principal_values_MHz": {"r²SCAN": [-124, -125, -167], "LAK": [-127, -128, -169], "HSE06": [-124, -125, -168]}}, {"nucleus": "¹⁷O of atom 99", "neighbours_(and_how_many_O_each_metal_has)": "Ga at 1.83 Å (4 O), Ga at 1.92 Å (3 O), Ga at 1.94 Å (4 O)", "from_the_defect_Å": 2.78, "in_the_perfect_film": "Ga at 1.82 Å (4 O), Ga at 1.89 Å (4 O), Ga at 1.97 Å (5 O)", "moved_from_there_Å": 0.15, "spin_in_s,_p_and_d": {"r²SCAN": "0.004 0.034 0.000", "LAK": "0.005 0.037 0.000", "HSE06": "0.005 0.033 0.000"}, "isotropic_coupling_MHz": {"r²SCAN": -40.8, "LAK": -41.9, "HSE06": -39.1}, "principal_values_MHz": {"r²SCAN": [-33.6, -33.7, -55.1], "LAK": [-34.5, -34.7, -56.4], "HSE06": [-32.0, -32.2, -53.1]}}, {"nucleus": "⁶⁹Ga of atom 9", "neighbours": "O at 1.77, 1.82, 1.85 and 1.88 Å; nearest metal Ga at 2.75 Å", "from_the_defect_Å": 4.29, "in_the_perfect_film": "O at 1.81, 1.86, 1.90, 1.93 and 2.18 Å; nearest metal Ga at 2.81 Å", "moved_from_there_Å": 1.15, "spin_in_s,_p_and_d": {"r²SCAN": "0.003 0.000 0.003", "LAK": "0.003 0.000 0.002", "HSE06": "0.003 0.000 0.002"}, "isotropic_coupling_MHz": {"r²SCAN": 58.9, "LAK": 50.7, "HSE06": 49.4}, "principal_values_MHz": {"r²SCAN": [56.6, 58.0, 62.1], "LAK": [48.2, 49.5, 54.4], "HSE06": [47.2, 48.7, 52.3]}}], "ESR_pattern's_standard_deviation_mT": {"whole": {"r²SCAN": 105.6, "LAK": 108.0, "HSE06": 106.7}, "without_the_nucleus_that_adds_most": {"r²SCAN": 47.9, "LAK": 46.8, "HSE06": 47.7}}, "run_times": ["r²SCAN single point with spin, and hyperfine couplings, in VASP (180 atoms): 2,301 s on 16 vCPUs (AMD EPYC).", "LAK single point with spin, and hyperfine couplings, in VASP (180 atoms): 1,872 s on 16 vCPUs (Intel Xeon).", "HSE06 single point with spin, and hyperfine couplings, in VASP (180 atoms): 4,023 s on 32 vCPUs (Intel Xeon)."]}